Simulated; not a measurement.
{"material": "amorphous Hf₀.₇Al₀.₃O₁.₈₅ on AlGaAs₂", "family": "amorphous insulators on silicon, germanium and other cubic channels", "design": {"channel": "AlGaAs2", "host": "Hf", "guest": "Al", "share": 0.3, "nitrogen": 0}, "what": "one cell of amorphous Hf₀.₇Al₀.₃O₁.₈₅", "formula": "Al12Hf28O74", "method": "Quenched from the melt with the learned potential PET-MAD, which also gave the vibrations, and relaxed with its cell in r²SCAN (our DFT code). The gap with vibrations is from one snapshot, so its difference from the gap at rest is noisy. A gap is at Γ. It passes over one filled level for every 20 anions, and up to as many empty ones that are spread over fewer than ten atoms. The optical permittivity is from r²SCAN in VASP.", "check_against_measurements": {"summary": "This method failed its check, against internal photoemission from one group on 12 channels and photoemission from seven groups on silicon. Between channels, a change in the insulator's conduction edge over the channel's valence edge was 0.68 eV off (root mean square), where 0.5 was allowed and predicting no change gives 0.70. A change of insulator was 0.69 eV off for electrons, against 0.64, and 0.87 for holes, against 0.92. Without silica, both were about twice as far off as predicting no change. Against internal photoemission, the conduction edges of insulators other than silica lay 0.5 eV too low on silicon, on average, and 0.5 eV too high on germanium. Barriers for holes were 0.7 eV too high on average, and Al₂O₃'s and HfO₂'s on silicon 0.9 to 2.3 eV too high. Nine of the alloy channels weren't compared, SiGe among them. The channel's gap, which the barrier for electrons subtracts, is unchecked, as are the density, the permittivity and the bonds.", "properties": {}}, "caveats": ["By our own rule, a cell is partly crystallised if its cations' strongest Bragg peak is over half a perfect crystal's. Glassy ones have 0.15 to 0.4 of it, and some lie between.", "The hybrid's gaps of these glasses can miss those of real films by about 2 eV either way. Silica's is 9.9 eV against a measured 8.9 (Afanas'ev and Stesmans, 2000)."], "quench_ps": 13.8, "partly_crystallised": false, "density_g_cm3": 7.377, "optical_permittivity_zz": 3.629, "gap_ev": {"r2scan": 4.554, "hse06": 5.619, "dielectric_dependent_pbe0": 6.608, "dielectric_dependent_pbe0_with_vibrations": 6.356}, "cations": {"Al": {"anions_around": 4.667, "median_bond_angstrom": 1.821}, "Hf": {"anions_around": 6.143, "median_bond_angstrom": 2.101}}, "largest_force_left_ev_angstrom": 0.032, "structure_from_learned_potential": {"lattice_angstrom": [[11.328, 0.0, 0.0], [0.0, 11.328, 0.0], [0.0, 0.0, 11.328]], "sites_fractional": [["O", 0.1511, 0.259, 0.7849], ["Al", 0.4042, 0.114, 0.6431], ["O", 0.3275, 0.2748, 0.9456], ["O", 0.6177, 0.0397, 0.1487], ["Hf", 0.0448, 0.8204, 0.8235], ["O", 0.5589, 0.3338, 0.0868], ["Hf", 0.0308, 0.3477, 0.6697], ["O", 0.6948, 0.3704, 0.832], ["Hf", 0.3728, 0.5567, 0.1942], ["O", 0.3424, 0.9736, 0.3331], ["O", 0.4767, 0.4258, 0.3043], ["Hf", 0.5244, 0.5224, 0.4559], ["O", 0.6553, 0.206, 0.6343], ["Hf", 0.7813, 0.103, 0.6978], ["O", 0.5679, 0.5206, 0.631], ["O", 0.0372, 0.3069, 0.2768], ["Hf", 0.7026, 0.8027, 0.3435], ["Hf", 0.6445, 0.3685, 0.2585], ["O", 0.7848, 0.6274, 0.632], ["Hf", 0.9177, 0.5933, 0.7501], ["O", 0.8863, 0.783, 0.7549], ["O", 0.3047, 0.9642, 0.0784], ["O", 0.9208, 0.0966, 0.3276], ["O", 0.4753, 0.7168, 0.9051], ["O", 0.4674, 0.8172, 0.1121], ["Hf", 0.849, 0.7206, 0.0574], ["O", 0.7027, 0.7432, 0.1635], ["O", 0.7378, 0.4888, 0.173], ["Hf", 0.1229, 0.5866, 0.0281], ["O", 0.462, 0.9643, 0.6432], ["O", 0.2622, 0.0613, 0.6708], ["Hf", 0.5735, 0.347, 0.6919], ["O", 0.6473, 0.8406, 0.953], ["O", 0.8262, 0.3781, 0.0137], ["O", 0.9371, 0.5017, 0.3424], ["O", 0.6, 0.2041, 0.3282], ["O", 0.1741, 0.7887, 0.3352], ["Al", 0.5861, 0.7178, 0.046], ["Hf", 0.7438, 0.8054, 0.6459], ["O", 0.0566, 0.0187, 0.0454], ["O", 0.4599, 0.4555, 0.8173], ["Hf", 0.0337, 0.6587, 0.3038], ["Hf", 0.9129, 0.4121, 0.1817], ["O", 0.1269, 0.0144, 0.4772], ["Al", 0.18, 0.3314, 0.2141], ["Al", 0.9436, 0.0698, 0.9473], ["Hf", 0.0698, 0.1677, 0.3841], ["O", 0.5796, 0.7545, 0.6959], ["O", 0.9685, 0.658, 0.9246], ["O", 0.4685, 0.3542, 0.515], ["O", 0.4104, 0.1637, 0.19], ["Al", 0.8566, 0.3132, 0.8715], ["O", 0.546, 0.9062, 0.3505], ["O", 0.7999, 0.2814, 0.2438], ["Hf", 0.6999, 0.0029, 0.9946], ["Al", 0.4086, 0.2787, 0.0814], ["O", 0.3896, 0.6285, 0.3698], ["O", 0.9064, 0.0254, 0.609], ["O", 0.1565, 0.624, 0.4803], ["Al", 0.2729, 0.7143, 0.433], ["Al", 0.2974, 0.9037, 0.6697], ["O", 0.7283, 0.8822, 0.4983], ["Hf", 0.8178, 0.5563, 0.4664], ["Hf", 0.3046, 0.367, 0.7905], ["O", 0.1242, 0.0228, 0.2556], ["O", 0.141, 0.8739, 0.6819], ["O", 0.6868, 0.4358, 0.4221], ["O", 0.9784, 0.7933, 0.1926], ["O", 0.1544, 0.7722, 0.9578], ["O", 0.427, 0.1115, 0.4882], ["O", 0.9555, 0.4327, 0.8208], ["O", 0.8717, 0.8933, 0.0082], ["Hf", 0.4214, 0.2459, 0.3749], ["Al", 0.1872, 0.0557, 0.115], ["O", 0.8894, 0.2463, 0.7257], ["O", 0.0573, 0.216, 0.5533], ["O", 0.1954, 0.4369, 0.6573], ["O", 0.9767, 0.2236, 0.9446], ["O", 0.8368, 0.089, 0.1022], ["Hf", 0.0764, 0.0481, 0.6507], ["O", 0.7154, 0.6233, 0.9644], ["Al", 0.1973, 0.9361, 0.366], ["Al", 0.4409, 0.949, 0.4632], ["O", 0.6465, 0.6508, 0.4268], ["Hf", 0.6675, 0.4566, 0.0011], ["O", 0.0167, 0.001, 0.8212], ["Hf", 0.9513, 0.9664, 0.1865], ["O", 0.3267, 0.8418, 0.5169], ["O", 0.6932, 0.9503, 0.7391], ["O", 0.9461, 0.4851, 0.5919], ["O", 0.1845, 0.2081, 0.1098], ["Hf", 0.4735, 0.6224, 0.75], ["O", 0.7922, 0.9356, 0.2685], ["O", 0.1742, 0.5759, 0.218], ["Hf", 0.455, 0.9791, 0.1937], ["O", 0.1944, 0.4676, 0.9072], ["O", 0.0794, 0.6534, 0.7236], ["O", 0.4248, 0.2462, 0.7195], ["O", 0.3284, 0.639, 0.6621], ["Hf", 0.5342, 0.8953, 0.8133], ["O", 0.3158, 0.3927, 0.1529], ["O", 0.3472, 0.8725, 0.8181], ["Al", 0.1827, 0.5891, 0.6275], ["O", 0.0778, 0.4105, 0.0901], ["O", 0.9586, 0.5912, 0.1361], ["Hf", 0.7467, 0.1118, 0.2618], ["O", 0.2982, 0.6396, 0.0524], ["O", 0.523, 0.5764, 0.1009], ["O", 0.2425, 0.2585, 0.3479], ["Hf", 0.1329, 0.2971, 0.9626], ["O", 0.5487, 0.0413, 0.908], ["O", 0.798, 0.1061, 0.8805], ["Hf", 0.3285, 0.8039, 0.9868], ["O", 0.8726, 0.71, 0.3934]]}, "structure_after_r2scan": {"lattice_angstrom": [[11.209, 0.176, -0.363], [0.176, 11.547, -0.189], [-0.363, -0.189, 11.332]], "sites_fractional": [["O", 0.145, 0.2612, 0.7826], ["Al", 0.4061, 0.1196, 0.6388], ["O", 0.33, 0.2715, 0.9462], ["O", 0.6169, 0.0324, 0.1503], ["Hf", 0.0585, 0.8322, 0.7973], ["O", 0.5585, 0.3339, 0.0891], ["Hf", 0.0215, 0.3443, 0.6695], ["O", 0.6883, 0.3744, 0.8346], ["Hf", 0.3687, 0.554, 0.2002], ["O", 0.3439, 0.9695, 0.3274], ["O", 0.4797, 0.4275, 0.3078], ["Hf", 0.5339, 0.5286, 0.4592], ["O", 0.6387, 0.1982, 0.6443], ["Hf", 0.7764, 0.099, 0.698], ["O", 0.5662, 0.5273, 0.637], ["O", 0.0407, 0.3004, 0.2699], ["Hf", 0.7126, 0.8049, 0.3471], ["Hf", 0.6482, 0.3681, 0.2621], ["O", 0.7886, 0.6225, 0.6377], ["Hf", 0.9286, 0.5976, 0.7566], ["O", 0.8901, 0.7843, 0.7611], ["O", 0.3056, 0.9658, 0.0705], ["O", 0.9298, 0.0978, 0.3247], ["O", 0.4595, 0.6922, 0.9109], ["O", 0.4656, 0.8137, 0.117], ["Hf", 0.8463, 0.7125, 0.0649], ["O", 0.7029, 0.7401, 0.1688], ["O", 0.734, 0.485, 0.1791], ["Hf", 0.1152, 0.5744, 0.0385], ["O", 0.4661, 0.9724, 0.6375], ["O", 0.2669, 0.067, 0.6716], ["Hf", 0.5637, 0.3507, 0.6884], ["O", 0.6224, 0.845, 0.9565], ["O", 0.8256, 0.3844, 0.0143], ["O", 0.9409, 0.4981, 0.3466], ["O", 0.6093, 0.2093, 0.3354], ["O", 0.1755, 0.7815, 0.3472], ["Al", 0.579, 0.7133, 0.0492], ["Hf", 0.7358, 0.7947, 0.6533], ["O", 0.044, 0.0155, 0.0401], ["O", 0.4486, 0.4632, 0.805], ["Hf", 0.0378, 0.6551, 0.3107], ["Hf", 0.9122, 0.4074, 0.1855], ["O", 0.1356, 0.0172, 0.4707], ["Al", 0.1831, 0.3249, 0.2133], ["Al", 0.9574, 0.0823, 0.9274], ["Hf", 0.0812, 0.1666, 0.3776], ["O", 0.5709, 0.7548, 0.7033], ["O", 0.9697, 0.6475, 0.9354], ["O", 0.4801, 0.3595, 0.515], ["O", 0.4168, 0.165, 0.1943], ["Al", 0.8515, 0.3269, 0.868], ["O", 0.5546, 0.9122, 0.3551], ["O", 0.802, 0.2794, 0.2442], ["Hf", 0.7035, 0.0013, 0.9981], ["Al", 0.4114, 0.275, 0.0863], ["O", 0.3891, 0.6262, 0.3774], ["O", 0.9032, 0.0403, 0.5998], ["O", 0.1458, 0.6186, 0.4721], ["Al", 0.276, 0.7068, 0.4563], ["Al", 0.301, 0.9123, 0.6606], ["O", 0.7376, 0.8727, 0.511], ["Hf", 0.8268, 0.5592, 0.4664], ["Hf", 0.3022, 0.3668, 0.7962], ["O", 0.1269, 0.0128, 0.2487], ["O", 0.1435, 0.8812, 0.6589], ["O", 0.6966, 0.4402, 0.4276], ["O", 0.9804, 0.7875, 0.1949], ["O", 0.1546, 0.7971, 0.9393], ["O", 0.4273, 0.1155, 0.4846], ["O", 0.9505, 0.4352, 0.8182], ["O", 0.8514, 0.8817, 0.0273], ["Hf", 0.4318, 0.2474, 0.3758], ["Al", 0.1818, 0.0491, 0.1106], ["O", 0.878, 0.2497, 0.7238], ["O", 0.0545, 0.219, 0.5457], ["O", 0.1906, 0.4364, 0.6628], ["O", 0.9762, 0.2315, 0.9396], ["O", 0.8276, 0.0879, 0.1109], ["Hf", 0.0771, 0.0564, 0.6367], ["O", 0.7025, 0.6216, 0.9722], ["Al", 0.2035, 0.9273, 0.3649], ["Al", 0.4449, 0.9531, 0.4608], ["O", 0.6511, 0.655, 0.4287], ["Hf", 0.6583, 0.4582, 0.0067], ["O", 0.0303, 0.0108, 0.8081], ["Hf", 0.9477, 0.9595, 0.1822], ["O", 0.3316, 0.8498, 0.5122], ["O", 0.6968, 0.9457, 0.7397], ["O", 0.9608, 0.493, 0.5937], ["O", 0.1848, 0.2, 0.1058], ["Hf", 0.4618, 0.6301, 0.7431], ["O", 0.7995, 0.936, 0.2815], ["O", 0.1766, 0.5671, 0.2239], ["Hf", 0.4569, 0.9763, 0.194], ["O", 0.191, 0.4633, 0.9159], ["O", 0.0878, 0.6586, 0.7226], ["O", 0.4162, 0.2542, 0.712], ["O", 0.3203, 0.6434, 0.6253], ["Hf", 0.5346, 0.9106, 0.8081], ["O", 0.3139, 0.388, 0.153], ["O", 0.3541, 0.8651, 0.8055], ["Al", 0.1712, 0.5798, 0.618], ["O", 0.0768, 0.4057, 0.0921], ["O", 0.9544, 0.5832, 0.1446], ["Hf", 0.7507, 0.1113, 0.2671], ["O", 0.2806, 0.6504, 0.064], ["O", 0.5159, 0.5754, 0.1077], ["O", 0.2494, 0.2577, 0.347], ["Hf", 0.1375, 0.2975, 0.9627], ["O", 0.557, 0.0563, 0.8969], ["O", 0.8054, 0.0911, 0.8794], ["Hf", 0.3279, 0.7983, 0.9834], ["O", 0.8777, 0.7076, 0.3947]]}, "run_times": ["r²SCAN and HSE06 on the channel's crystal in our DFT code (8 atoms): 41 s on 16 vCPUs (AMD EPYC).", "melt, quench and vibrations of the glass with PET-MAD, 6 runs (114 atoms): 2,317 to 2,909 s each on 4 vCPUs (AMD EPYC).", "r²SCAN relaxation of the glass in our DFT code, 6 runs (114 atoms): 196 to 564 s each on 16 vCPUs (AMD EPYC, Intel Xeon).", "levels of the glass in our DFT code, once with HSE06 and twice with dielectric-dependent PBE0, 6 runs (114 atoms): 466 to 752 s each on 16 vCPUs (AMD EPYC).", "melt and quench of the insulator on the channel with PET-MAD, 10 runs (234 atoms): 655 to 1,083 s each on 16 vCPUs (AMD EPYC, Intel Xeon).", "r²SCAN relaxation of the stack in our DFT code, 10 runs (234 atoms): 246 to 493 s each on 16 vCPUs (AMD EPYC, Intel Xeon)."]}